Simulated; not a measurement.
{"formula": "LiTa3O8", "space_group": "C2/c", "property": "Seebeck coefficient against doping and temperature", "of": {"carriers": "electrons"}, "method": {"name": "Boltzmann equation at a constant relaxation time, on HSE06's bands with spin–orbit coupling, as our own script fitted them to its levels and r²SCAN's", "program": "The DFT code and BoltzTraP2 26.3.1"}, "notes": ["BoltzTraP2 interpolated the bands from 161 k-points that symmetry leaves distinct, and misses further points near the edges by about 2 meV.", "Each mass is that of one parabolic band with as many electrons and the same conductivity or Seebeck coefficient.", "The values without an axis are for grains of all orientations side by side. In so low a symmetry the axes are the conductivity's principal ones, which are found anew at each doping and temperature.", "While one sign of carrier conducts, the coefficient depends on how the relaxation time changes with energy, and not on its length. The second set of values has scattering in proportion to the density of states, which in doped crystals missed measurements by more, nearly always falling short, and sometimes had the wrong sign.", "The highest power factor is sought among the dopings of 10¹⁷ to 10²¹ per cm³ that give the coefficient the carriers' own sign, and leave the Fermi level within 0.5 eV of the gap.", "Doping only moves the Fermi level in the static crystal's bands, which is crude at 10²¹ per cm³. Phonon drag and polarons are left out, and whether the crystal can be so doped or so heated isn't calculated.", "The remaining notes are on the crystal's structure and ground state.", "In a wide-gap oxide of Ti, V, Nb, Ta, Mo or W, the gap in r²SCAN is typically 0 to 15% below the measured edge of absorption, by our tests."], "caution": "Some of these results are doubtful; see the notes after them.", "values": {"net_doping_per_cm3": [1e+18, 1e+19, 1e+20, 1e+21], "seebeck_coefficient_microvolt_per_K": {"300 K": [-595, -397, -207, -58], "600 K": [-678, -480, -284, -105], "900 K": [-722, -523, -326, -136]}, "seebeck_coefficient_with_scattering_by_density_of_states_microvolt_per_K": {"300 K": [-543, -346, -162, -27], "600 K": [-627, -429, -234, -58], "900 K": [-672, -473, -276, -87]}, "seebeck_coefficient_by_axis_microvolt_per_K": {"best conducting": {"300 K": [-595, -398, -207, -61], "600 K": [-679, -480, -284, -104], "900 K": [-721, -523, -325, -135]}, "second": {"300 K": [-594, -397, -207, -63], "600 K": [-681, -482, -287, -108], "900 K": [-724, -526, -328, -138]}, "third": {"300 K": [-595, -397, -206, -45], "600 K": [-672, -474, -277, -100], "900 K": [-719, -521, -324, -139]}}, "conductivity_over_relaxation_time_1e18_per_ohm_m_s": {"300 K": [0.021, 0.21, 2.1, 18], "600 K": [0.019, 0.19, 1.9, 16], "900 K": [0.016, 0.16, 1.6, 13]}, "conductivity_over_relaxation_time_by_axis_1e18_per_ohm_m_s": {"best conducting": {"300 K": [0.032, 0.32, 3.2, 28], "600 K": [0.029, 0.29, 2.9, 25], "900 K": [0.024, 0.24, 2.4, 20]}, "second": {"300 K": [0.018, 0.18, 1.7, 15], "600 K": [0.016, 0.16, 1.6, 14], "900 K": [0.013, 0.13, 1.3, 11]}, "third": {"300 K": [0.014, 0.14, 1.3, 11], "600 K": [0.012, 0.12, 1.2, 9.2], "900 K": [0.0096, 0.096, 0.94, 7.8]}}, "fermi_level_above_the_conduction_band_bottom_eV": {"300 K": [-0.11, -0.05, 0.02, 0.15], "600 K": [-0.29, -0.17, -0.04, 0.13], "900 K": [-0.48, -0.3, -0.12, 0.1]}, "conductivity_mass_in_electron_masses": {"300 K": [1.3, 1.3, 1.3, 1.6], "600 K": [1.5, 1.5, 1.5, 1.8], "900 K": [1.8, 1.8, 1.8, 2.1]}, "seebeck_mass_in_electron_masses": {"300 K": [2.2, 2.2, 2.2, 2.0], "600 K": [2.1, 2.1, 2.1, 1.9], "900 K": [2.0, 1.9, 1.9, 1.8]}, "highest_power_factor_over_relaxation_time_1e10_W_per_m_K2_s": {"300 K": 10, "600 K": 21, "900 K": 27}, "doping_at_that_power_factor_per_cm3": {"300 K": 2e+20, "600 K": 4e+20, "900 K": 6e+20}, "seebeck_coefficient_at_that_power_factor_microvolt_per_K": {"300 K": -142, "600 K": -166, "900 K": -179}, "gap_of_these_bands_eV": 4.96}, "structure": {"cell": {"a": 9.429, "b": 11.566, "c": 5.045, "beta": 90.94}, "sites": [["Li", "4e", 0, 0.1572, 0.25], ["Ta", "4e", 0, 0.6692, 0.25], ["Ta", "8f", 0.2406, 0.0868, 0.7463], ["O", "8f", 0.1166, 0.3219, 0.0754], ["O", "8f", 0.1167, 0.1969, 0.6048], ["O", "8f", 0.1325, 0.4365, 0.5817], ["O", "8f", 0.1461, 0.0491, 0.064]], "relaxed_in": "r²SCAN", "starting_structure": "a measured one from the Crystallography Open Database"}, "ground_state": {"method": "r²SCAN", "program": "dft", "energy_above_hull_meV_per_atom": 0, "magnetic_order": "none"}, "notes_on_the_results": {"notes": ["The bands are r²SCAN's, corrected by a fit to HSE06's own levels at 39 k-points. Near the edges the fit misses a point that is left out of it by about 4 meV, on average.", "The bands have a gap of 4.96 eV, against a gap of 3.91 eV in r²SCAN with spin–orbit coupling.", "Within 0.3 eV of their bottom, the conduction bands have minima at a point near k = (0.06, 0.02, −0.31) (2 valleys) and at Γ (one valley, 0.23 eV higher). Here k is in the reciprocal axes of the conventional cell. Valleys with a barrier of under 15 meV between them count as one.", "The remaining notes are on the crystal's structure and ground state.", "The crystal's relaxation moved far from the starting structure."], "on_the_method": {"known_error": "In our only tests with gaps over 1 eV in r²SCAN, on three oxides and TiCoSb, whose gaps reach 2.2 eV, it fell short of all 14 measured coefficients, typically by a third."}}, "run_times": {"this_property": ["r²SCAN+SOC single point with band energies, 6 runs (24 atoms, 36 k-points): from 13 s (bands at 5 k-points) to 62 s (bands at 71 k-points) on 16 vCPUs, summing to 3.1 min.", "Gaussian-process model of a hybrid's correction to the bands, 3 runs: 2 s each on 4 vCPUs, summing to 6 s.", "HSE06+SOC single point with band energies, 3 runs (24 atoms, 16 k-points, light settings): from 83 s (bands at 9 k-points) to 2.1 min (bands at 12 k-points) on 32 vCPUs (AMD EPYC), summing to 5.2 min.", "BoltzTraP2, band interpolation and Boltzmann transport (24 atoms, 20 bands, 161 irreducible k-points): 7 s on 4 vCPUs (Intel Xeon).", "BoltzTraP2, band interpolation and search for valleys (24 atoms, 20 bands, 161 irreducible k-points): 3 s on 4 vCPUs (Intel Xeon).", "Together these used 3.6 vCPU-hours."]}}